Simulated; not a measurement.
{"formula": "Ca5Ge2Sb2", "space_group": "Cmce", "property": "Bader charges", "method": {"name": "r²SCAN+rVV10, with Bader's analysis of the density", "program": "our DFT code", "known_error": "In our tests on over 100 crystals, our DFT code's and VASP's mean charges of an element differed by 0.01 e in the median, and by about 0.3 e at most, in perchlorates, where our DFT code's match a calculation with all the electrons."}, "notes": ["A Bader charge is not an oxidation state: in a salt it's usually smaller, and in an alloy it also counts how the atoms share the space.", "Our own script averages the atoms' charges, and gives any maximum of the density on a bond between two like atoms of a non-metal or metalloid to those atoms.", "Electrons between the atoms, as in an electride, count as an atom's unless the density has a maximum there.", "The values leave out spin–orbit coupling."], "caution": "The crystal's structure or ground state is in some doubt; see the notes after the results.", "structure": {"cell": {"a": 15.835, "b": 8.068, "c": 8.044}, "sites": [["Ca", "4a", 0, 0, 0], ["Ca", "16g", 0.1392, 0.1719, 0.3298], ["Ge", "8f", 0, 0.1077, 0.6084], ["Sb", "8d", 0.1993, 0, 0]], "relaxed_in": "r²SCAN+rVV10", "starting_structure": "a calculated one from the Alexandria database"}, "values": {"mean_charges_e": {"Ca": 1.38, "Ge": -1.49, "Sb": -1.96}, "mean_basin_volumes_Å3": {"Ca": 15.5, "Ge": 39.2, "Sb": 50.6}}, "ground_state": {"method": "r²SCAN+rVV10", "program": "our DFT code", "energy_above_hull_meV_per_atom": 79, "magnetic_order": "ferromagnetic", "kind_of_order_is_decided_in_this_method": false}, "notes_on_the_results": {"notes": ["The remaining notes are on the crystal's structure and ground state.", "The magnetic order is undecided, since a rougher run with opposed spins, which are slight within the atomic spheres, ended near or below parallel spins and wasn't followed up. DFT often gives a metal weak moments that the real one lacks, so this one's may not be real."]}, "run_times": {"this_property": ["Our DFT code, r²SCAN+rVV10 single point with Bader charges (18 atoms, 200 k-points, spin-polarised): 1.8 min on 16 vCPUs (Intel Xeon)."]}}